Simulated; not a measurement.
{"title": "P in place of As, by its depth in GaAs(111)A-2×2", "sort": "surface segregation", "process": "epitaxy on GaAs from the vapour, or its doping, pretreatment or contamination", "equation": "P (deep) + As (shallow) → P (shallow) + As (deep)", "surface": "GaAs(111)A-2×2: one Ga vacancy in each 2×2 unit. It is clean.", "series": [{"series": "surface segregation, as the face changes (dopant: P; its sublattice: anion sites; crystal: GaAs; cover: none)", "what_changes": "the face", "here": "(111)A-2×2"}, {"series": "surface segregation, as the dopant changes (its sublattice: anion sites; crystal: GaAs; face: (111)A-2×2; cover: none)", "what_changes": "the dopant", "here": "P"}], "method": {"slab": "The slab has 10 atomic layers, and was built at the bulk's r²SCAN+rVV10 lattice constants. Its lowest two layers are held, as is the underside's ending of H on three dangling bonds in four. The top's reconstruction and cover were chosen, and weren't tested against others. The dopant was relaxed from the lattice's sites. No other form, such as an interstitial, was searched for. For this record DFT relaxed all but the 33 held atoms of the slab's 126 (Ga₅₇As₅₉PH₉), in a periodic cell of 13.83 by 13.83 Å at 60° (1.66 nm²) that is 27.5 Å high.", "dft": "Plane-wave PAW DFT in our DFT code, with a cutoff of 510 eV (around which the plane waves fade out), a 2×2 mesh of k-points shifted from Γ by 0.5 and 0.5 of a step, Gaussian smearing of 0.02 eV and a dipole correction. Structures were converged on r²SCAN+rVV10's own forces, to 0.03 eV/Å unless a doubt says otherwise, by our optimiser, in which a learned potential only chooses the next point. Each energy is then a single point with a search for lower electronic states, magnetic ones included. The values in HSE06-D3(BJ), rev-vdW-DF2, RPBE and ωB97M-V are such single points on r²SCAN+rVV10's structures, and not those methods' own minima or saddles. RPBE has no dispersion term, so can put a state that dispersion binds, as it does a large adsorbed molecule, far too high.", "search": "Each slab was relaxed by DFT from the built lattice, with no search for rebuilt forms, so a lower form may exist."}, "known_errors": ["This sort of step missed our check against measurements. Against 6 measured segregation enthalpies on Si(001) and Ge(001), r²SCAN+rVV10 was off by 0.29 eV on average (53% of their mean size), and too low in 4. On the same structures the error was 0.30 eV (53%) in HSE06-D3(BJ), 0.26 eV (47%) in rev-vdW-DF2, 0.28 eV (51%) in RPBE. Of 9 differences over 0.3 eV between those cases, r²SCAN+rVV10 had the right sign in 8, and was off by 0.39 eV (72%) on average. The references are all one laboratory's, from growth that may not have reached equilibrium, and no compound was checked.", "On our structures, mostly of non-metals, VASP's single points repeated 133 of r²SCAN+rVV10's barriers to 0.008 eV on average (1% of their mean size), and 159 reaction energies to 0.012 eV (1%). A finer k-mesh moved such values by under 0.01 eV on average (under 1%), and by 0.17 eV at most.", "Segregation energies can depend more on the k-mesh than that average, where the dopant gives a carrier. A dopant can also give its carrier to the surface's own states, and its energy then needn't have levelled off by the deep reference's layer.", "Energies are electronic ones, extrapolated to no smearing, with no zero-point, thermal or entropy terms and no spin–orbit coupling. They hold for this slab and coverage, and the slab's size wasn't varied for this case."], "values": [{"quantity": "segregation energy to the second atomic layer (a fourfold site)", "definition": "The neutral slab's energy with the P atom there, less that with it in the sixth atomic layer, so it's negative where the shallower site is favoured. There is one P atom to 166 Å² of the face, so neither state is the dilute bulk's. Where a layer has several such sites, the lowest counts.", "eV": {"r²SCAN+rVV10": 0.13, "HSE06-D3(BJ)": 0.11, "rev-vdW-DF2": 0.12, "RPBE": 0.11, "ωB97M-V": 0.13}, "agreement": "The slab's 4 methods with dispersion agree on the sign, and span 0.02 eV, or 15% of r²SCAN+rVV10's value. RPBE, without dispersion, has the same sign as r²SCAN+rVV10."}, {"quantity": "segregation energy to the second atomic layer (a threefold site)", "definition": "As for the value before, at this site.", "eV": {"r²SCAN+rVV10": 0.2, "HSE06-D3(BJ)": 0.19, "rev-vdW-DF2": 0.24, "RPBE": 0.23, "ωB97M-V": 0.17}, "agreement": "The slab's 4 methods with dispersion agree on the sign, and span 0.07 eV, or 35% of r²SCAN+rVV10's value. RPBE, without dispersion, has the same sign as r²SCAN+rVV10."}, {"quantity": "segregation energy to the fourth atomic layer", "definition": "As for the value before, at this site.", "eV": {"r²SCAN+rVV10": 0.04, "HSE06-D3(BJ)": 0.04, "rev-vdW-DF2": 0.04, "RPBE": 0.05, "ωB97M-V": 0.04}, "agreement": "The slab's 4 methods with dispersion agree on the sign, and span 0.00 eV. RPBE, without dispersion, has the same sign as r²SCAN+rVV10."}], "states": {"about": "All of these are r²SCAN+rVV10's, unless a key names another method. An atom's number is its place in the cell, and a bonded neighbour is any atom within about 1.3 times the sum of the covalent radii, which at a saddle can be a mere contact. A slab's gap and edges are those of the whole thin slab at its k-points, surface states and underside included, so they aren't the material's own. Those points omit Γ, so they can overstate even the slab's gap, and serve only to compare states. The dipole is the whole cell's, and is positive where its positive end is on top.", "each": [{"state": "P in the second atomic layer (a fourfold site)", "formula": "Ga₅₇As₅₉PH₉", "forms_relaxed_by_dft": 1, "bonded_neighbours_Å": {"P14": "Ga26 2.41, Ga5 2.41, Ga4 2.41, Ga2 2.41"}, "bader_charges_e": {"P14": -0.94}, "gap_eV": {"r²SCAN+rVV10": 1.33, "HSE06-D3(BJ)": 1.69}, "band_edges_from_the_vacuum_eV": {"r²SCAN+rVV10": {"highest_filled": -4.55, "lowest_empty": -3.22}, "HSE06-D3(BJ)": {"highest_filled": -4.67, "lowest_empty": -2.98}}, "dipole_e_Å": 0.05, "positions_Å": "Ga2 5.71 1.91 20.68; Ga4 9.32 3.99 20.68; Ga5 5.71 6.08 20.68; P14 6.91 4.00 20.51; Ga26 6.92 3.99 18.10"}, {"state": "P in the second atomic layer (a threefold site)", "formula": "Ga₅₇As₅₉PH₉", "forms_relaxed_by_dft": 1, "bonded_neighbours_Å": {"P13": "Ga4 2.30, Ga3 2.30, Ga25 2.40"}, "bader_charges_e": {"P13": -0.76}, "gap_eV": {"r²SCAN+rVV10": 1.34, "HSE06-D3(BJ)": 1.71}, "band_edges_from_the_vacuum_eV": {"r²SCAN+rVV10": {"highest_filled": -4.56, "lowest_empty": -3.22}, "HSE06-D3(BJ)": {"highest_filled": -4.69, "lowest_empty": -2.97}}, "dipole_e_Å": 0.04, "positions_Å": "Ga3 12.55 2.16 20.67; Ga4 9.42 3.96 20.67; P13 10.27 1.82 20.56; Ga25 10.37 1.99 18.17"}, {"state": "P in the fourth atomic layer", "formula": "Ga₅₇As₅₉PH₉", "forms_relaxed_by_dft": 2, "bonded_neighbours_Å": {"P37": "Ga49 2.37, Ga26 2.37, Ga25 2.39, Ga23 2.39"}, "bader_charges_e": {"P37": -0.9}, "gap_eV": {"r²SCAN+rVV10": 1.33, "HSE06-D3(BJ)": 1.7}, "band_edges_from_the_vacuum_eV": {"r²SCAN+rVV10": {"highest_filled": -4.55, "lowest_empty": -3.22}, "HSE06-D3(BJ)": {"highest_filled": -4.68, "lowest_empty": -2.98}}, "dipole_e_Å": 0.04, "positions_Å": "Ga23 6.96 0.05 18.13; Ga25 10.31 1.99 18.13; Ga26 6.95 3.94 18.07; P37 8.07 2.00 17.29; Ga49 8.06 2.01 14.92"}, {"state": "P in the sixth atomic layer", "formula": "Ga₅₇As₅₉PH₉", "forms_relaxed_by_dft": 2, "bonded_neighbours_Å": {"P59": "Ga71 2.35, Ga49 2.37, Ga57 2.37, Ga47 2.37"}, "bader_charges_e": {"P59": -0.9}, "gap_eV": {"r²SCAN+rVV10": 1.35, "HSE06-D3(BJ)": 1.72}, "band_edges_from_the_vacuum_eV": {"r²SCAN+rVV10": {"highest_filled": -4.56, "lowest_empty": -3.21}, "HSE06-D3(BJ)": {"highest_filled": -4.68, "lowest_empty": -2.97}}, "dipole_e_Å": 0.04, "positions_Å": "Ga47 11.48 0.00 14.83; Ga49 8.10 1.95 14.83; Ga57 8.10 -1.95 14.83; P59 9.22 0.00 14.10; Ga71 9.22 0.00 11.75"}]}, "run_times": ["r²SCAN+rVV10 relaxation in our DFT code, with the learned potential PET-MAD choosing the steps, 6 runs (126 atoms): 378 to 724 s each on 16 vCPUs (AMD EPYC, Intel Xeon).", "r²SCAN+rVV10 single point in our DFT code, with a search for lower electronic states, 6 runs (126 atoms): 239 to 1,034 s each on 16 vCPUs (AMD EPYC, Intel Xeon, Intel Xeon 6975P-C).", "rev-vdW-DF2 single point in our DFT code, with a search for lower electronic states, 4 runs (126 atoms): 214 to 425 s each on 16 vCPUs (AMD EPYC, Intel Xeon).", "RPBE single point in our DFT code, with a search for lower electronic states, 4 runs (126 atoms): 292 to 549 s each on 16 vCPUs (Intel Xeon).", "HSE06-D3(BJ) single point in our DFT code, with a search for lower electronic states, 4 runs (126 atoms): 1,066 to 5,906 s each on 32 vCPUs (AMD EPYC, Intel Xeon).", "ωB97M-V single point in our DFT code, with a search for lower electronic states, 4 runs (126 atoms): 3,906 to 9,882 s each on 32 vCPUs (AMD EPYC, Intel Xeon)."]}